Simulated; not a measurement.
{"material": "TiC on Si(111)", "family": "metallic compounds on silicon and germanium", "design": {"semiconductor": "Si", "face": "(111)", "contact": "TiC"}, "name": "TiC on Si(111)", "semiconductor": "Si", "semiconductor_face": "(111)", "contact": "TiC", "contact_structure": "rock salt", "contact_space_group": "Fm-3m", "spin": "none, so any magnetic order is left out", "terminating_element": null, "segregated_element": null, "method": "Periodic cells of alternating semiconductor and contact, each with two interfaces and its own orientation of the contact, which takes the strain. The learned potential PET-MAD chose each cell's endings and arrangement. Our DFT code then relaxed all but the semiconductor's middle in r²SCAN (PAW, 480 eV). A barrier joins r²SCAN's Fermi level to the bulk's HSE06 band edges through the electrostatic potential in that middle, with spin–orbit coupling in the valence edge. It and the interface energy are means of the cell's two interfaces. The interface energy is against the bulk semiconductor and the strained contact, whose strain energy is the learned potential's, at the chemical potentials given, which are in the middle of any range that is left free, and against the pure element for any added atoms. That with no reservoir has each cell at the potentials that favour it least, of those that the two crystals allow. A relaxation has settled once its forces are under 0.12 eV/Å and the next step promises under 0.03 eV, or once they are under 0.35 eV/Å and two steps have gained under 0.03 eV.", "check_against_measurements": {"summary": "This method failed its comparison with measurements on such contacts. Against published barriers of 12 compound contacts on Si and Ge, half of them sputtered nitrides and most with one reading, it was 0.30 eV off (root mean square). The difference between two contacts was 0.36 eV off, which is worse than the 0.26 eV of predicting none, and had the right sign in only 7 of 18 pairs that differ by 0.2 eV or more. Three of the nitrides, including the worst miss, had an amorphous layer at the interface, which the calculation lacks, but it fails without them too. SiGe and interface energies are unchecked. So these values are this method's, and aren't known to be a real contact's.", "properties": {}}, "notes": ["every interface is clean and at 0 K; the search lets the outer 3 to 4 Å of each crystal mix, which for a reactive metal can take up most or all of the contact, as that may be only 11 Å thick", "the search is short and can miss the lowest arrangement, and the barriers have no image lowering or band bending", "the k-mesh is shifted to leave out the zone's centre, so states at a band's very edge aren't sampled; a negative barrier means that the Fermi level lies in the band, and its size is rough", "VASP supplied the band edges' small steps from the k-mesh to the true extrema, and the spin–orbit shift"], "electron_barrier_eV": 0.44, "hole_barrier_eV": 0.68, "hse06_band_gap_eV": 1.12, "interface_energy_J_per_m2": 1.18, "interface_energy_with_no_reservoir_J_per_m2": 2.25, "values_are": "means over the cells", "cells_without_a_result": 0, "barrier_standard_error_eV": 0.1, "barrier_standard_error_is": "from the 0.14 eV by which such a contact's cells usually scatter", "chemical_potentials_against_the_elements_eV": {"Si": 0.0, "Ti": -1.04, "C": -1.04}, "cells": [{"contact_face": "(110)", "contact_strains_percent": [1.1, -4.3], "area_angstrom2": 102.5, "formula": "C62Si120Ti72", "electron_barrier_eV": 0.52, "hole_barrier_eV": 0.6, "interface_energy_J_per_m2": 1.52, "k_mesh": [4, 4, 1], "largest_force_eV_per_angstrom": 0.054, "relaxation_settled": true, "thickest_mixed_layer_angstrom": 0.0, "contact_atoms": 134, "contact_atoms_over_3.6_angstrom_from_the_semiconductors": 81, "structure_from_the_learned_potential": {"lattice_angstrom": [[-1.923, 9.993, 0.0], [-9.616, -3.331, 0.0], [3.953, 6.266, 36.949]], "species": ["Ti", "C", "C", "Ti", "C", "Ti", "C", "Ti", "C", "C", "Ti", "C", "Ti", "Ti", "C", "Ti", "Ti", "Ti", "Ti", "Ti", "Ti", "Ti", "Ti", "Ti", "C", "C", "C", "C", "C", "C", "C", "C", "Ti", "Ti", "C", "C", "Ti", "Ti", "Ti", "Ti", "Ti", "C", "Ti", "Si", "Si", "Si", "Si", "Si", "Si", "Si", "Si", "Si", "Si", "Si", "Si", "Si", "Si", "Si", "Si", "Si", "Si", "Si", "Si", "Si", "Si", "Si", "Si", "Si", "Si", "Si", "Si", "Si", "Si", "Si", "Si", "Si", "Si", "Si", "Si", "Si", "Si", "Si", "Si", "Si", "Si", "Si", "Si", "Si", "Si", "Si", "Si", "Si", "Si", "Si", "Si", "Si", "Si", "Si", "Si", "Si", "Si", "Si", "Si", "Si", "Si", "Si", "Si", "Si", "Si", "Si", "Si", "Si", "Si", "Si", "Si", "Si", "Si", "Si", "Si", "Si", "Si", "Si", "Si", "Si", "Si", "Si", "Si", "Si", "Si", "Si", "Si", "Si", "Si", "Si", "Si", "Si", "Si", "Si", "Si", "Si", "Si", "Si", "Si", "Si", "Si", "Si", "Si", "Si", "Si", "Si", "Si", "Si", "Si", "Si", "Si", "Si", "Si", "Si", "Si", "Si", "Si", "Si", "Si", "C", "C", "Ti", "C", "Ti", "Ti", "Ti", "Ti", "Ti", "Ti", "Ti", "C", "C", "C", "C", "C", "C", "C", "C", "Ti", "Ti", "Ti", "Ti", "Ti", "Ti", "Ti", "Ti", "Ti", "Ti", "Ti", "C", "C", "Ti", "C", "Ti", "C", "C", "C", "C", "C", "Ti", "Ti", "Ti", "Ti", "C", "Ti", "C", "Ti", "C", "Ti", "C", "Ti", "C", "Ti", "C", "Ti", "C", "Ti", "C", "Ti", "C", "Ti", "C", "Ti", "C", "Ti", "C", "Ti", "C", "Ti", "C", "Ti", "C", "Ti", "C", "Ti", "C", "Ti", "C", "Ti", "C", "Ti", "C", "Ti", "C", "Ti", "C", "Ti", "C", "Ti", "C"], "cartesian_positions_angstrom": [[-7.484, 5.834, -15.845], [-5.444, 5.214, -15.804], [-6.174, 2.276, -15.784], [-9.664, -2.898, -15.807], [-6.884, -0.613, -15.776], [-4.852, -1.229, -15.793], [-9.533, 6.457, -15.788], [-3.399, 4.598, -15.795], [-4.722, 8.156, -15.772], [-10.26, 3.529, -15.767], [-4.136, 1.685, -15.782], [-2.088, 1.075, -15.756], [-8.217, 2.904, -15.792], [-2.676, 7.503, -15.779], [-1.369, 3.955, -15.742], [-8.931, 0.002, -15.771], [-5.811, 3.829, -14.391], [-6.54, 0.836, -14.365], [-10.615, 2.087, -14.35], [-7.229, -2.13, -14.341], [-1.742, 2.475, -14.336], [-9.888, 5.04, -14.337], [-2.448, -0.45, -14.315], [-5.088, 6.683, -14.274], [-7.118, 7.309, -14.221], [-9.291, -1.426, -14.195], [-2.331, 8.968, -14.197], [-8.566, 1.428, -14.184], [-7.872, 4.32, -14.196], [-3.025, 6.067, -14.164], [-4.491, 0.265, -14.117], [-3.771, 3.148, -14.103], [-7.483, 5.84, -12.881], [-9.511, -2.928, -12.824], [-5.488, 5.148, -12.808], [-4.749, 8.18, -12.765], [-8.127, 2.801, -12.729], [-4.346, 1.735, -12.693], [-3.512, 4.696, -12.722], [-8.97, 0.008, -12.695], [-4.771, -1.214, -12.694], [-9.493, 6.456, -12.701], [-2.784, 7.557, -12.671], [-10.486, 2.056, -11.691], [-1.91, 1.556, -11.692], [-10.084, 5.006, -11.68], [-7.27, -1.939, -11.619], [-6.672, 0.781, -11.494], [-5.733, 5.085, -11.019], [-4.82, 8.155, -10.941], [-2.031, 3.632, -10.651], [-2.824, 9.594, -10.591], [-3.799, 0.343, -10.572], [-7.153, 7.095, -10.537], [-6.553, 2.978, -10.429], [-3.685, 6.137, -10.429], [-9.072, 3.434, -10.344], [-7.655, 0.015, -8.555], [-2.021, 9.947, -8.355], [-1.902, 3.382, -8.288], [-7.649, 6.765, -8.261], [-3.866, 0.098, -8.222], [-5.87, 3.218, -8.176], [-3.802, 6.559, -8.145], [-9.571, 3.353, -8.099], [-7.742, -2.169, -7.604], [-9.529, 1.077, -7.5], [-5.713, 7.824, -7.467], [-1.917, 1.162, -7.467], [-3.88, 4.34, -7.445], [-1.926, 7.77, -7.449], [-7.666, 4.527, -7.427], [-5.864, 1.024, -7.422], [-7.693, -2.221, -5.104], [-9.616, 1.11, -5.104], [-5.77, 7.773, -5.104], [-5.77, 1.11, -5.104], [-7.693, 4.442, -5.104], [-1.923, 7.773, -5.104], [-1.923, 1.11, -5.104], [-3.846, 4.442, -5.104], [-5.77, -1.11, -4.318], [-7.693, 2.221, -4.318], [-3.846, 8.883, -4.318], [-3.846, 2.221, -4.318], [-5.77, 5.552, -4.318], [-9.616, 5.552, -4.318], [-9.616, -1.11, -4.318], [-1.923, 5.552, -4.318], [-5.77, -1.11, -1.963], [-7.693, 2.221, -1.963], [-3.846, 8.883, -1.963], [-3.846, 2.221, -1.963], [-5.77, 5.552, -1.963], [-9.616, 5.552, -1.963], [-9.616, -1.11, -1.963], [-1.923, 5.552, -1.963], [-3.846, 0.0, -1.178], [-5.77, 3.331, -1.178], [-1.923, 9.993, -1.178], [-1.923, 3.331, -1.178], [-3.846, 6.662, -1.178], [-7.693, 6.662, -1.178], [-7.693, 0.0, -1.178], [-9.616, 3.331, -1.178], [-3.846, 0.0, 1.178], [-5.77, 3.331, 1.178], [-1.923, 9.993, 1.178], [-1.923, 3.331, 1.178], [-3.846, 6.662, 1.178], [-7.693, 6.662, 1.178], [-7.693, 0.0, 1.178], [-9.616, 3.331, 1.178], [-1.923, 1.11, 1.963], [-3.846, 4.442, 1.963], [-7.693, -2.221, 1.963], [-9.616, 1.11, 1.963], [-1.923, 7.773, 1.963], [-5.77, 7.773, 1.963], [-5.77, 1.11, 1.963], [-7.693, 4.442, 1.963], [-1.923, 1.11, 4.318], [-3.846, 4.442, 4.318], [-7.693, -2.221, 4.318], [-9.616, 1.11, 4.318], [-1.923, 7.773, 4.318], [-5.77, 7.773, 4.318], [-5.77, 1.11, 4.318], [-7.693, 4.442, 4.318], [-9.616, -1.11, 5.104], [-1.923, 5.552, 5.104], [-5.77, -1.11, 5.104], [-7.693, 2.221, 5.104], [-9.616, 5.552, 5.104], [-3.846, 8.883, 5.104], [-3.846, 2.221, 5.104], [-5.77, 5.552, 5.104], [-2.026, 5.61, 7.343], [-9.583, -1.168, 7.38], [-9.611, 5.622, 7.448], [-3.979, 2.242, 7.458], [-7.606, 2.182, 7.497], [-5.711, 5.508, 7.559], [-3.889, 8.93, 7.566], [-1.943, 3.326, 7.811], [-9.615, 3.324, 7.825], [-0.006, 0.007, 8.33], [-7.646, 6.542, 8.407], [-3.786, 6.728, 8.462], [-3.881, 0.117, 8.461], [-5.781, 3.348, 8.567], [-7.801, -0.046, 8.39], [-5.782, -1.131, 7.656], [-10.163, 2.708, 9.912], [-1.275, 3.685, 9.925], [-7.338, 5.525, 10.634], [-9.468, -3.128, 10.711], [-3.96, 1.122, 10.702], [-2.75, 6.955, 10.754], [-8.612, -0.498, 10.688], [-4.685, -1.477, 10.826], [-8.104, 2.235, 10.956], [-3.407, 3.516, 10.972], [-2.268, 8.554, 11.632], [-7.804, 4.005, 11.678], [-5.818, 3.353, 11.688], [-7.046, 6.929, 11.835], [-6.372, 0.445, 11.859], [-2.292, -0.774, 11.896], [-5.061, 6.312, 11.897], [-7.087, -2.421, 11.903], [-1.504, 2.077, 11.927], [-9.844, 4.605, 11.932], [-0.956, 4.991, 12.061], [-6.044, 1.908, 13.299], [-5.329, 4.805, 13.289], [-9.452, 6.074, 13.332], [-4.622, 7.74, 13.353], [-6.784, -0.991, 13.356], [-1.974, 0.646, 13.356], [-10.182, 3.168, 13.381], [-1.223, 3.527, 13.409], [-7.397, 5.435, 13.414], [-2.594, 7.156, 13.484], [0.057, -0.027, 13.481], [-8.098, 2.604, 13.508], [-4.016, 1.278, 13.496], [-4.749, -1.714, 13.509], [-8.801, -0.369, 13.553], [-3.315, 4.167, 13.543], [-5.708, 3.357, 14.922], [-6.412, 0.456, 14.938], [-4.979, 6.257, 14.938], [-2.222, 8.567, 14.926], [-4.377, -0.164, 14.919], [-2.354, -0.802, 14.955], [-3.661, 2.724, 14.919], [-1.605, 2.096, 14.961], [-9.184, -1.842, 14.927], [-7.03, 6.89, 14.937], [-7.744, 3.994, 14.941], [-2.943, 5.643, 14.928], [-8.458, 1.076, 14.936], [-7.155, -2.463, 14.956], [-10.512, 1.694, 14.985], [-9.784, 4.618, 14.973], [-8.82, -0.383, 16.53], [-5.343, 4.812, 16.484], [-3.305, 4.191, 16.523], [-9.429, 6.071, 16.498], [-4.023, 1.277, 16.518], [-10.149, 3.156, 16.502], [-8.099, 2.533, 16.518], [-4.622, 7.725, 16.488], [-2.582, 7.105, 16.513], [-6.78, -1.007, 16.492], [-7.381, 5.444, 16.504], [-1.976, 0.647, 16.498], [-9.548, -3.3, 16.515], [-6.059, 1.906, 16.486], [-4.742, -1.638, 16.517], [-1.254, 3.565, 16.504], [-10.506, 1.698, 18.059], [-7.025, 6.9, 18.058], [-4.985, 6.272, 18.052], [-9.185, -1.843, 18.053], [-5.703, 3.361, 18.05], [-2.217, 8.562, 18.051], [-9.787, 4.614, 18.06], [-4.382, -0.184, 18.055], [-2.338, -0.811, 18.052], [-8.463, 1.076, 18.056], [-7.142, -2.466, 18.056], [-3.66, 2.732, 18.051], [-1.614, 2.109, 18.05], [-7.744, 3.989, 18.06], [-6.422, 0.449, 18.054], [-2.939, 5.647, 18.052], [-2.58, 7.103, 19.582], [-6.783, -1.012, 19.622], [-4.74, -1.638, 19.59], [-1.25, 3.573, 19.614], [-7.383, 5.448, 19.592], [-1.978, 0.644, 19.609], [-9.549, -3.309, 19.576], [-6.063, 1.904, 19.616], [-4.025, 1.271, 19.588], [-10.146, 3.161, 19.624], [-8.818, -0.377, 19.594], [-5.342, 4.816, 19.616], [-3.3, 4.195, 19.586], [-9.427, 6.07, 19.626], [-8.104, 2.538, 19.591], [-4.624, 7.724, 19.615]]}, "structure_relaxed_in_r2scan": {"lattice_angstrom": [[-1.923, 9.993, 0.0], [-9.616, -3.331, 0.0], [3.936, 6.26, 36.926]], "species": ["Ti", "C", "C", "Ti", "C", "Ti", "C", "Ti", "C", "C", "Ti", "C", "Ti", "Ti", "C", "Ti", "Ti", "Ti", "Ti", "Ti", "Ti", "Ti", "Ti", "Ti", "C", "C", "C", "C", "C", "C", "C", "C", "Ti", "Ti", "C", "C", "Ti", "Ti", "Ti", "Ti", "Ti", "C", "Ti", "Si", "Si", "Si", "Si", "Si", "Si", "Si", "Si", "Si", "Si", "Si", "Si", "Si", "Si", "Si", "Si", "Si", "Si", "Si", "Si", "Si", "Si", "Si", "Si", "Si", "Si", "Si", "Si", "Si", "Si", "Si", "Si", "Si", "Si", "Si", "Si", "Si", "Si", "Si", "Si", "Si", "Si", "Si", "Si", "Si", "Si", "Si", "Si", "Si", "Si", "Si", "Si", "Si", "Si", "Si", "Si", "Si", "Si", "Si", "Si", "Si", "Si", "Si", "Si", "Si", "Si", "Si", "Si", "Si", "Si", "Si", "Si", "Si", "Si", "Si", "Si", "Si", "Si", "Si", "Si", "Si", "Si", "Si", "Si", "Si", "Si", "Si", "Si", "Si", "Si", "Si", "Si", "Si", "Si", "Si", "Si", "Si", "Si", "Si", "Si", "Si", "Si", "Si", "Si", "Si", "Si", "Si", "Si", "Si", "Si", "Si", "Si", "Si", "Si", "Si", "Si", "Si", "Si", "Si", "Si", "C", "C", "Ti", "C", "Ti", "Ti", "Ti", "Ti", "Ti", "Ti", "Ti", "C", "C", "C", "C", "C", "C", "C", "C", "Ti", "Ti", "Ti", "Ti", "Ti", "Ti", "Ti", "Ti", "Ti", "Ti", "Ti", "C", "C", "Ti", "C", "Ti", "C", "C", "C", "C", "C", "Ti", "Ti", "Ti", "Ti", "C", "Ti", "C", "Ti", "C", "Ti", "C", "Ti", "C", "Ti", "C", "Ti", "C", "Ti", "C", "Ti", "C", "Ti", "C", "Ti", "C", "Ti", "C", "Ti", "C", "Ti", "C", "Ti", "C", "Ti", "C", "Ti", "C", "Ti", "C", "Ti", "C", "Ti", "C", "Ti", "C", "Ti", "C", "Ti", "C", "Ti", "C"], "cartesian_positions_angstrom": [[-7.47, 5.844, -15.876], [-5.431, 5.215, -15.803], [-6.16, 2.276, -15.786], [-9.658, -2.899, -15.831], [-6.875, -0.604, -15.769], [-4.847, -1.235, -15.828], [-9.517, 6.465, -15.803], [-3.387, 4.604, -15.818], [-4.712, 8.16, -15.782], [-10.25, 3.534, -15.76], [-4.122, 1.686, -15.805], [-2.074, 1.084, -15.754], [-8.203, 2.919, -15.824], [-2.656, 7.502, -15.806], [-1.358, 3.965, -15.746], [-8.927, 0.001, -15.797], [-5.802, 3.83, -14.381], [-6.53, 0.857, -14.386], [-10.603, 2.087, -14.359], [-7.212, -2.132, -14.364], [-1.728, 2.484, -14.339], [-9.866, 5.051, -14.353], [-2.433, -0.462, -14.341], [-5.08, 6.694, -14.299], [-7.117, 7.317, -14.221], [-9.274, -1.437, -14.186], [-2.322, 8.971, -14.197], [-8.561, 1.434, -14.195], [-7.845, 4.332, -14.214], [-3.01, 6.071, -14.171], [-4.48, 0.272, -14.128], [-3.754, 3.154, -14.088], [-7.462, 5.844, -12.896], [-9.48, -2.93, -12.828], [-5.469, 5.18, -12.829], [-4.741, 8.183, -12.798], [-8.112, 2.791, -12.752], [-4.33, 1.714, -12.676], [-3.483, 4.711, -12.716], [-9.019, 0.017, -12.67], [-4.752, -1.194, -12.707], [-9.467, 6.475, -12.719], [-2.788, 7.565, -12.679], [-10.509, 2.068, -11.706], [-1.82, 1.564, -11.683], [-10.029, 4.977, -11.731], [-7.3, -1.901, -11.609], [-6.646, 0.806, -11.588], [-5.788, 5.051, -11.041], [-4.85, 8.105, -10.97], [-2.0, 3.616, -10.642], [-2.856, 9.571, -10.584], [-3.649, 0.317, -10.553], [-7.24, 7.118, -10.573], [-6.596, 2.939, -10.418], [-3.775, 6.11, -10.405], [-9.088, 3.43, -10.342], [-7.684, 0.008, -8.53], [-2.021, 9.943, -8.357], [-1.914, 3.393, -8.28], [-7.654, 6.753, -8.268], [-3.856, 0.096, -8.214], [-5.871, 3.216, -8.175], [-3.836, 6.572, -8.138], [-9.582, 3.355, -8.09], [-7.742, -2.179, -7.591], [-9.546, 1.082, -7.489], [-5.733, 7.827, -7.457], [-1.913, 1.164, -7.461], [-3.889, 4.351, -7.441], [-1.941, 7.767, -7.449], [-7.668, 4.517, -7.426], [-5.865, 1.017, -7.427], [-7.693, -2.221, -5.104], [-9.616, 1.11, -5.104], [-5.77, 7.773, -5.104], [-5.77, 1.11, -5.104], [-7.693, 4.442, -5.104], [-1.923, 7.773, -5.104], [-1.923, 1.11, -5.104], [-3.846, 4.442, -5.104], [-5.77, -1.11, -4.318], [-7.693, 2.221, -4.318], [-3.846, 8.883, -4.318], [-3.846, 2.221, -4.318], [-5.77, 5.552, -4.318], [-9.616, 5.552, -4.318], [-9.616, -1.11, -4.318], [-1.923, 5.552, -4.318], [-5.77, -1.11, -1.963], [-7.693, 2.221, -1.963], [-3.846, 8.883, -1.963], [-3.846, 2.221, -1.963], [-5.77, 5.552, -1.963], [-9.616, 5.552, -1.963], [-9.616, -1.11, -1.963], [-1.923, 5.552, -1.963], [-3.846, 0.0, -1.178], [-5.77, 3.331, -1.178], [-1.923, 9.993, -1.178], [-1.923, 3.331, -1.178], [-3.846, 6.662, -1.178], [-7.693, 6.662, -1.178], [-7.693, 0.0, -1.178], [-9.616, 3.331, -1.178], [-3.846, 0.0, 1.178], [-5.77, 3.331, 1.178], [-1.923, 9.993, 1.178], [-1.923, 3.331, 1.178], [-3.846, 6.662, 1.178], [-7.693, 6.662, 1.178], [-7.693, 0.0, 1.178], [-9.616, 3.331, 1.178], [-1.923, 1.11, 1.963], [-3.846, 4.442, 1.963], [-7.693, -2.221, 1.963], [-9.616, 1.11, 1.963], [-1.923, 7.773, 1.963], [-5.77, 7.773, 1.963], [-5.77, 1.11, 1.963], [-7.693, 4.442, 1.963], [-1.923, 1.11, 4.318], [-3.846, 4.442, 4.318], [-7.693, -2.221, 4.318], [-9.616, 1.11, 4.318], [-1.923, 7.773, 4.318], [-5.77, 7.773, 4.318], [-5.77, 1.11, 4.318], [-7.693, 4.442, 4.318], [-9.616, -1.11, 5.104], [-1.923, 5.552, 5.104], [-5.77, -1.11, 5.104], [-7.693, 2.221, 5.104], [-9.616, 5.552, 5.104], [-3.846, 8.883, 5.104], [-3.846, 2.221, 5.104], [-5.77, 5.552, 5.104], [-1.994, 5.598, 7.337], [-9.581, -1.192, 7.385], [-9.599, 5.617, 7.458], [-3.998, 2.261, 7.461], [-7.583, 2.189, 7.479], [-5.706, 5.505, 7.546], [-3.892, 8.923, 7.552], [-1.936, 3.311, 7.812], [-9.589, 3.319, 7.817], [-0.009, -0.028, 8.338], [-7.63, 6.548, 8.413], [-3.768, 6.715, 8.431], [-3.874, 0.129, 8.439], [-5.802, 3.37, 8.586], [-7.804, -0.026, 8.374], [-5.781, -1.126, 7.661], [-10.158, 2.726, 9.909], [-1.221, 3.68, 9.916], [-7.31, 5.503, 10.63], [-9.444, -3.181, 10.717], [-3.922, 1.086, 10.701], [-2.702, 6.931, 10.774], [-8.652, -0.579, 10.666], [-4.683, -1.522, 10.854], [-8.129, 2.247, 11.008], [-3.349, 3.468, 11.007], [-2.258, 8.529, 11.701], [-7.81, 4.016, 11.724], [-5.812, 3.38, 11.67], [-7.05, 6.907, 11.874], [-6.383, 0.466, 11.865], [-2.282, -0.797, 11.929], [-5.062, 6.306, 11.932], [-7.105, -2.429, 11.927], [-1.454, 2.042, 11.965], [-9.829, 4.632, 11.959], [-0.953, 4.968, 12.069], [-6.052, 1.91, 13.299], [-5.318, 4.814, 13.296], [-9.454, 6.082, 13.372], [-4.63, 7.724, 13.361], [-6.79, -0.991, 13.355], [-1.973, 0.618, 13.38], [-10.18, 3.172, 13.383], [-1.226, 3.52, 13.424], [-7.398, 5.452, 13.457], [-2.584, 7.169, 13.503], [0.071, -0.021, 13.517], [-8.104, 2.622, 13.546], [-4.019, 1.285, 13.491], [-4.759, -1.717, 13.538], [-8.805, -0.383, 13.579], [-3.308, 4.171, 13.566], [-5.707, 3.356, 14.97], [-6.416, 0.459, 14.976], [-4.976, 6.257, 14.986], [-2.226, 8.563, 14.951], [-4.383, -0.165, 14.914], [-2.362, -0.8, 14.999], [-3.666, 2.727, 14.923], [-1.607, 2.093, 15.005], [-9.184, -1.84, 14.952], [-7.032, 6.895, 14.965], [-7.742, 3.996, 14.961], [-2.946, 5.639, 14.944], [-8.456, 1.076, 14.945], [-7.16, -2.47, 15.011], [-10.511, 1.7, 15.02], [-9.788, 4.623, 15.014], [-8.824, -0.383, 16.545], [-5.348, 4.814, 16.489], [-3.303, 4.192, 16.536], [-9.431, 6.072, 16.504], [-4.026, 1.273, 16.526], [-10.153, 3.158, 16.506], [-8.103, 2.537, 16.538], [-4.626, 7.723, 16.494], [-2.584, 7.108, 16.529], [-6.782, -1.006, 16.498], [-7.384, 5.444, 16.532], [-1.983, 0.645, 16.502], [-9.558, -3.3, 16.537], [-6.062, 1.908, 16.488], [-4.748, -1.64, 16.53], [-1.257, 3.566, 16.506], [-10.515, 1.698, 18.052], [-7.03, 6.9, 18.055], [-4.99, 6.271, 18.055], [-9.188, -1.845, 18.047], [-5.707, 3.356, 18.046], [-2.221, 8.562, 18.048], [-9.795, 4.609, 18.059], [-4.387, -0.182, 18.047], [-2.345, -0.811, 18.046], [-8.465, 1.076, 18.048], [-7.146, -2.466, 18.052], [-3.665, 2.732, 18.039], [-1.619, 2.112, 18.04], [-7.749, 3.989, 18.056], [-6.422, 0.446, 18.05], [-2.943, 5.647, 18.046], [-2.587, 7.104, 19.56], [-6.788, -1.011, 19.609], [-4.739, -1.64, 19.567], [-1.252, 3.572, 19.594], [-7.39, 5.442, 19.572], [-1.982, 0.648, 19.594], [-9.549, -3.303, 19.558], [-6.065, 1.904, 19.599], [-4.027, 1.275, 19.56], [-10.15, 3.159, 19.605], [-8.822, -0.384, 19.567], [-5.348, 4.814, 19.596], [-3.312, 4.191, 19.56], [-9.434, 6.07, 19.616], [-8.115, 2.526, 19.571], [-4.63, 7.724, 19.594]]}}, {"contact_face": "(111)", "contact_strains_percent": [-4.0, -4.0], "area_angstrom2": 89.7, "formula": "C60Si107Ti74", "electron_barrier_eV": 0.37, "hole_barrier_eV": 0.75, "interface_energy_J_per_m2": 0.85, "rough_electron_barriers_at_the_semiconductors_upper_and_lower_faces_from_the_field_in_its_middle_eV": [0.52, 0.21], "depth_of_the_deepest_atom_whose_bonding_differs_from_the_bulks_angstrom": 4.0, "k_mesh": [4, 4, 1], "largest_force_eV_per_angstrom": 0.065, "relaxation_settled": true, "thickest_mixed_layer_angstrom": 0.8, "contact_atoms": 134, "contact_atoms_over_3.6_angstrom_from_the_semiconductors": 87, "structure_from_the_learned_potential": {"lattice_angstrom": [[-1.923, 9.993, 0.0], [-7.693, -6.662, 0.0], [-2.854, 0.452, 38.293]], "species": ["Ti", "Ti", "Ti", "Ti", "Ti", "Ti", "Ti", "Ti", "Ti", "Ti", "Ti", "Ti", "C", "C", "C", "C", "C", "C", "C", "C", "C", "C", "C", "C", "Ti", "Ti", "Ti", "Ti", "Ti", "Ti", "Ti", "Ti", "Ti", "Ti", "Ti", "Ti", "Si", "Si", "Si", "Si", "Si", "Si", "Si", "Si", "Si", "Si", "Si", "Ti", "Ti", "Si", "Si", "Si", "Si", "Si", "Si", "Si", "Si", "Si", "Si", "Si", "Si", "Si", "Si", "Si", "Si", "Si", "Si", "Si", "Si", "Si", "Si", "Si", "Si", "Si", "Si", "Si", "Si", "Si", "Si", "Si", "Si", "Si", "Si", "Si", "Si", "Si", "Si", "Si", "Si", "Si", "Si", "Si", "Si", "Si", "Si", "Si", "Si", "Si", "Si", "Si", "Si", "Si", "Si", "Si", "Si", "Si", "Si", "Si", "Si", "Si", "Si", "Si", "Si", "Si", "Si", "Si", "Si", "Si", "Si", "Si", "Si", "Si", "Si", "Si", "Si", "Si", "Si", "Si", "Si", "Si", "Si", "Si", "Si", "Si", "Si", "Si", "Si", "Si", "Si", "Si", "Si", "Si", "Si", "Si", "Si", "Ti", "Ti", "Ti", "Ti", "Ti", "Ti", "Ti", "Ti", "Ti", "Ti", "Ti", "Ti", "C", "C", "C", "C", "C", "C", "C", "C", "C", "C", "C", "C", "Ti", "Ti", "Ti", "Ti", "Ti", "Ti", "Ti", "Ti", "Ti", "Ti", "Ti", "Ti", "C", "C", "C", "C", "C", "C", "C", "C", "C", "C", "C", "C", "Ti", "Ti", "Ti", "Ti", "Ti", "Ti", "Ti", "Ti", "Ti", "Ti", "Ti", "Ti", "C", "C", "C", "C", "C", "C", "C", "C", "C", "C", "C", "C", "Ti", "Ti", "Ti", "Ti", "Ti", "Ti", "Ti", "Ti", "Ti", "Ti", "Ti", "Ti", "C", "C", "C", "C", "C", "C", "C", "C", "C", "C", "C", "C"], "cartesian_positions_angstrom": [[-2.661, -0.927, -15.227], [-5.55, 6.283, -15.226], [-4.579, 1.293, -15.211], [-5.557, -1.487, -15.21], [-6.503, 3.509, -15.21], [-9.382, 2.961, -15.207], [-2.65, 6.848, -15.206], [-6.51, -4.259, -15.198], [-7.468, 0.737, -15.2], [-1.696, 1.854, -15.196], [-3.613, 4.069, -15.196], [-8.438, -2.035, -15.189], [-3.969, -2.058, -13.883], [-7.777, 2.393, -13.874], [-2.97, 0.753, -13.871], [-3.929, 5.728, -13.873], [-2.985, 8.508, -13.869], [-8.743, -0.361, -13.865], [-6.819, 5.178, -13.859], [-4.896, 2.96, -13.858], [-5.866, 0.173, -13.857], [-2.034, 3.519, -13.854], [-7.77, -5.367, -13.84], [-6.864, -2.59, -13.829], [-4.304, 7.396, -12.79], [-4.228, -0.384, -12.75], [-1.377, 0.166, -12.744], [-5.21, 4.642, -12.742], [-6.146, 1.843, -12.725], [-8.059, 4.052, -12.699], [-9.061, 1.325, -12.698], [-5.28, -3.145, -12.697], [-7.145, -0.912, -12.694], [-8.152, -3.711, -12.681], [-2.323, 5.221, -12.68], [-3.309, 2.397, -12.669], [-2.55, -1.101, -10.717], [-6.659, -4.442, -10.678], [-5.384, -1.303, -10.658], [-2.267, 3.636, -10.652], [-9.474, 3.276, -10.628], [-4.45, 1.063, -10.624], [-8.729, -0.227, -10.593], [-6.085, 5.791, -10.582], [-7.62, 1.874, -10.547], [-5.642, 3.245, -10.519], [-3.543, 6.532, -10.508], [-1.932, 1.239, -9.977], [-7.607, -2.302, -9.892], [-5.578, -3.446, -8.589], [-3.866, 0.004, -8.442], [-7.691, 0.049, -8.398], [-1.953, 3.401, -8.274], [0.011, -0.007, -8.23], [-5.756, 3.299, -8.178], [-3.806, 6.651, -8.19], [-3.826, -2.208, -7.512], [-5.743, 1.075, -7.466], [-7.68, 4.462, -7.46], [-1.951, 1.124, -7.446], [-1.898, 7.754, -7.442], [-7.62, -2.242, -7.438], [-3.86, 4.452, -7.428], [-7.693, -2.221, -5.104], [-1.923, 7.773, -5.104], [-5.77, 1.11, -5.104], [-7.693, 4.442, -5.104], [-1.923, 1.11, -5.104], [-3.846, 4.442, -5.104], [-3.846, -2.221, -5.104], [-5.77, -1.11, -4.318], [-7.693, 2.221, -4.318], [-3.846, 2.221, -4.318], [-5.77, 5.552, -4.318], [-7.693, -4.442, -4.318], [-1.923, 5.552, -4.318], [-1.923, -1.11, -4.318], [-5.77, -1.11, -1.963], [-7.693, 2.221, -1.963], [-3.846, 2.221, -1.963], [-5.77, 5.552, -1.963], [-7.693, -4.442, -1.963], [-1.923, 5.552, -1.963], [-1.923, -1.11, -1.963], [-3.846, 0.0, -1.178], [-5.77, 3.331, -1.178], [-1.923, 3.331, -1.178], [-3.846, 6.662, -1.178], [-5.77, -3.331, -1.178], [-7.693, 0.0, -1.178], [-1.923, 9.993, -1.178], [-3.846, 0.0, 1.178], [-5.77, 3.331, 1.178], [-1.923, 3.331, 1.178], [-3.846, 6.662, 1.178], [-5.77, -3.331, 1.178], [-7.693, 0.0, 1.178], [-1.923, 9.993, 1.178], [-1.923, 1.11, 1.963], [-3.846, 4.442, 1.963], [-7.693, -2.221, 1.963], [-1.923, 7.773, 1.963], [-3.846, -2.221, 1.963], [-5.77, 1.11, 1.963], [-7.693, 4.442, 1.963], [-1.923, 1.11, 4.318], [-3.846, 4.442, 4.318], [-7.693, -2.221, 4.318], [-1.923, 7.773, 4.318], [-3.846, -2.221, 4.318], [-5.77, 1.11, 4.318], [-7.693, 4.442, 4.318], [-7.693, -4.442, 5.104], [-1.923, 5.552, 5.104], [-5.77, -1.11, 5.104], [-7.693, 2.221, 5.104], [-1.923, -1.11, 5.104], [-3.846, 2.221, 5.104], [-5.77, 5.552, 5.104], [-7.689, -4.434, 7.432], [-1.871, 5.534, 7.455], [-5.812, -1.083, 7.462], [-1.962, -1.037, 7.467], [-5.854, 5.511, 7.477], [-3.823, 2.228, 7.482], [-7.68, 2.178, 7.486], [-3.868, 6.662, 7.883], [-9.582, 3.347, 8.209], [-5.835, -3.28, 8.277], [-1.878, 3.318, 8.29], [-5.758, 3.269, 8.308], [-3.929, 0.033, 8.323], [-7.691, -0.01, 8.391], [-3.889, 6.65, 10.115], [-9.413, 3.446, 10.561], [-6.14, -3.101, 10.636], [-5.605, 2.971, 10.672], [-1.637, 3.218, 10.668], [-4.268, 0.114, 10.689], [-7.626, -0.036, 10.811], [-1.976, 0.874, 10.844], [-7.34, 4.665, 10.879], [-3.679, 4.499, 10.948], [-3.885, -2.355, 10.962], [-2.102, 7.82, 10.975], [-7.758, -4.383, 12.77], [-5.822, 1.177, 12.788], [-3.915, 6.743, 12.841], [-6.779, -1.564, 12.898], [-2.96, 1.761, 12.954], [-1.002, -0.484, 12.952], [-2.0, 4.535, 12.952], [-4.89, -3.798, 12.957], [-7.764, 3.385, 12.986], [-4.931, 3.963, 13.032], [-3.886, -0.992, 13.04], [-8.672, 0.608, 13.079], [-8.055, -2.71, 13.991], [-1.347, 1.207, 14.066], [-2.284, -1.59, 14.074], [-5.203, 5.649, 14.073], [-6.174, -4.933, 14.074], [-5.192, -2.131, 14.083], [-2.32, 6.18, 14.086], [-3.271, 3.429, 14.089], [-4.238, 0.67, 14.096], [-6.171, 2.823, 14.099], [-7.066, 0.066, 14.116], [-9.046, 2.3, 14.125], [-6.481, -3.258, 15.398], [-1.654, 2.86, 15.404], [-7.446, -6.015, 15.424], [-5.508, -0.47, 15.427], [-4.555, 2.302, 15.431], [-3.594, 5.083, 15.432], [-8.384, -1.046, 15.428], [-3.587, -2.693, 15.432], [-2.619, 0.095, 15.434], [-6.49, 4.522, 15.439], [-2.631, 7.847, 15.442], [-7.424, 1.738, 15.445], [-8.715, 0.624, 16.691], [-7.756, -4.357, 16.675], [-1.024, -0.475, 16.687], [-3.912, 6.742, 16.686], [-4.876, 3.968, 16.69], [-1.985, 4.519, 16.677], [-2.942, 1.75, 16.681], [-3.902, -1.029, 16.689], [-4.875, -3.805, 16.678], [-7.759, 3.411, 16.689], [-5.828, 1.19, 16.693], [-6.791, -1.591, 16.677], [-2.306, -1.584, 17.983], [-3.268, 3.412, 17.976], [-4.226, 0.637, 17.98], [-5.191, -2.14, 17.973], [-6.156, -4.915, 17.976], [-5.194, 5.632, 17.981], [-6.153, 2.856, 17.984], [-7.113, 0.076, 17.98], [-8.076, -2.697, 17.973], [-1.344, 1.194, 17.977], [-9.037, 2.298, 17.98], [-2.307, 6.184, 17.98], [-2.627, 7.85, 19.26], [-1.666, 2.856, 19.256], [-2.625, 0.081, 19.26], [-3.589, -2.696, 19.258], [-6.475, 4.52, 19.259], [-3.591, 5.075, 19.259], [-4.55, 2.3, 19.261], [-5.511, -0.477, 19.257], [-6.474, -3.252, 19.254], [-7.435, -6.028, 19.256], [-7.435, 1.742, 19.26], [-8.398, -1.034, 19.258], [-3.908, -1.03, 20.535], [-4.871, 3.966, 20.542], [-5.832, 1.19, 20.536], [-6.796, -1.588, 20.531], [-7.757, -4.362, 20.533], [-4.871, -3.807, 20.535], [-7.755, 3.41, 20.537], [-8.72, 0.633, 20.538], [-1.99, 4.52, 20.537], [-2.948, 1.747, 20.54], [-1.023, -0.475, 20.537], [-3.91, 6.741, 20.539], [-2.304, -1.585, 21.83], [-3.269, 3.411, 21.838], [-4.229, 0.635, 21.833], [-5.192, -2.143, 21.825], [-6.153, -4.921, 21.827], [-5.193, 5.631, 21.833], [-6.15, 2.852, 21.835], [-7.12, 0.076, 21.831], [-8.082, -2.7, 21.83], [-1.346, 1.192, 21.834], [-9.036, 2.298, 21.83], [-2.313, 6.183, 21.832]]}, "structure_relaxed_in_r2scan": {"lattice_angstrom": [[-1.923, 9.993, 0.0], [-7.693, -6.662, 0.0], [-2.84, 0.498, 38.142]], "species": ["Ti", "Ti", "Ti", "Ti", "Ti", "Ti", "Ti", "Ti", "Ti", "Ti", "Ti", "Ti", "C", "C", "C", "C", "C", "C", "C", "C", "C", "C", "C", "C", "Ti", "Ti", "Ti", "Ti", "Ti", "Ti", "Ti", "Ti", "Ti", "Ti", "Ti", "Ti", "Si", "Si", "Si", "Si", "Si", "Si", "Si", "Si", "Si", "Si", "Si", "Ti", "Ti", "Si", "Si", "Si", "Si", "Si", "Si", "Si", "Si", "Si", "Si", "Si", "Si", "Si", "Si", "Si", "Si", "Si", "Si", "Si", "Si", "Si", "Si", "Si", "Si", "Si", "Si", "Si", "Si", "Si", "Si", "Si", "Si", "Si", "Si", "Si", "Si", "Si", "Si", "Si", "Si", "Si", "Si", "Si", "Si", "Si", "Si", "Si", "Si", "Si", "Si", "Si", "Si", "Si", "Si", "Si", "Si", "Si", "Si", "Si", "Si", "Si", "Si", "Si", "Si", "Si", "Si", "Si", "Si", "Si", "Si", "Si", "Si", "Si", "Si", "Si", "Si", "Si", "Si", "Si", "Si", "Si", "Si", "Si", "Si", "Si", "Si", "Si", "Si", "Si", "Si", "Si", "Si", "Si", "Si", "Si", "Si", "Ti", "Ti", "Ti", "Ti", "Ti", "Ti", "Ti", "Ti", "Ti", "Ti", "Ti", "Ti", "C", "C", "C", "C", "C", "C", "C", "C", "C", "C", "C", "C", "Ti", "Ti", "Ti", "Ti", "Ti", "Ti", "Ti", "Ti", "Ti", "Ti", "Ti", "Ti", "C", "C", "C", "C", "C", "C", "C", "C", "C", "C", "C", "C", "Ti", "Ti", "Ti", "Ti", "Ti", "Ti", "Ti", "Ti", "Ti", "Ti", "Ti", "Ti", "C", "C", "C", "C", "C", "C", "C", "C", "C", "C", "C", "C", "Ti", "Ti", "Ti", "Ti", "Ti", "Ti", "Ti", "Ti", "Ti", "Ti", "Ti", "Ti", "C", "C", "C", "C", "C", "C", "C", "C", "C", "C", "C", "C"], "cartesian_positions_angstrom": [[-2.673, -0.967, -15.203], [-5.569, 6.252, -15.202], [-4.604, 1.258, -15.182], [-5.567, -1.518, -15.192], [-6.52, 3.47, -15.188], [-9.4, 2.918, -15.179], [-2.665, 6.813, -15.176], [-6.533, -4.302, -15.178], [-7.484, 0.7, -15.169], [-1.716, 1.819, -15.167], [-3.632, 4.031, -15.173], [-8.459, -2.069, -15.168], [-3.979, -2.089, -13.858], [-7.794, 2.354, -13.824], [-2.996, 0.719, -13.837], [-3.941, 5.696, -13.834], [-3.001, 8.465, -13.836], [-8.761, -0.395, -13.838], [-6.838, 5.136, -13.84], [-4.91, 2.923, -13.839], [-5.89, 0.144, -13.833], [-2.047, 3.486, -13.802], [-7.791, -5.407, -13.818], [-6.881, -2.635, -13.818], [-4.322, 7.356, -12.741], [-4.258, -0.411, -12.728], [-1.399, 0.131, -12.73], [-5.232, 4.607, -12.732], [-6.161, 1.824, -12.666], [-8.083, 4.002, -12.676], [-9.08, 1.294, -12.616], [-5.292, -3.186, -12.702], [-7.164, -0.976, -12.697], [-8.163, -3.757, -12.638], [-2.318, 5.192, -12.642], [-3.335, 2.365, -12.629], [-2.601, -1.082, -10.716], [-6.576, -4.446, -10.685], [-5.408, -1.381, -10.69], [-2.335, 3.656, -10.636], [-9.52, 3.269, -10.664], [-4.512, 0.995, -10.621], [-8.575, -0.201, -10.596], [-5.977, 5.915, -10.618], [-7.584, 1.956, -10.488], [-5.606, 3.354, -10.556], [-3.389, 6.624, -10.531], [-1.96, 1.254, -9.991], [-7.632, -2.338, -9.893], [-5.571, -3.421, -8.604], [-3.863, 0.019, -8.436], [-7.707, 0.048, -8.343], [-1.951, 3.406, -8.244], [-0.0, 0.014, -8.263], [-5.777, 3.303, -8.215], [-3.805, 6.662, -8.218], [-3.828, -2.19, -7.52], [-5.741, 1.077, -7.466], [-7.69, 4.484, -7.475], [-1.962, 1.141, -7.438], [-1.915, 7.78, -7.436], [-7.622, -2.236, -7.434], [-3.877, 4.453, -7.433], [-7.693, -2.221, -5.104], [-1.923, 7.773, -5.104], [-5.77, 1.11, -5.104], [-7.693, 4.442, -5.104], [-1.923, 1.11, -5.104], [-3.846, 4.442, -5.104], [-3.846, -2.221, -5.104], [-5.77, -1.11, -4.318], [-7.693, 2.221, -4.318], [-3.846, 2.221, -4.318], [-5.77, 5.552, -4.318], [-7.693, -4.442, -4.318], [-1.923, 5.552, -4.318], [-1.923, -1.11, -4.318], [-5.77, -1.11, -1.963], [-7.693, 2.221, -1.963], [-3.846, 2.221, -1.963], [-5.77, 5.552, -1.963], [-7.693, -4.442, -1.963], [-1.923, 5.552, -1.963], [-1.923, -1.11, -1.963], [-3.846, 0.0, -1.178], [-5.77, 3.331, -1.178], [-1.923, 3.331, -1.178], [-3.846, 6.662, -1.178], [-5.77, -3.331, -1.178], [-7.693, 0.0, -1.178], [-1.923, 9.993, -1.178], [-3.846, 0.0, 1.178], [-5.77, 3.331, 1.178], [-1.923, 3.331, 1.178], [-3.846, 6.662, 1.178], [-5.77, -3.331, 1.178], [-7.693, 0.0, 1.178], [-1.923, 9.993, 1.178], [-1.923, 1.11, 1.963], [-3.846, 4.442, 1.963], [-7.693, -2.221, 1.963], [-1.923, 7.773, 1.963], [-3.846, -2.221, 1.963], [-5.77, 1.11, 1.963], [-7.693, 4.442, 1.963], [-1.923, 1.11, 4.318], [-3.846, 4.442, 4.318], [-7.693, -2.221, 4.318], [-1.923, 7.773, 4.318], [-3.846, -2.221, 4.318], [-5.77, 1.11, 4.318], [-7.693, 4.442, 4.318], [-7.693, -4.442, 5.104], [-1.923, 5.552, 5.104], [-5.77, -1.11, 5.104], [-7.693, 2.221, 5.104], [-1.923, -1.11, 5.104], [-3.846, 2.221, 5.104], [-5.77, 5.552, 5.104], [-7.682, -4.446, 7.447], [-1.862, 5.502, 7.463], [-5.811, -1.104, 7.469], [-1.941, -1.032, 7.48], [-5.851, 5.505, 7.487], [-3.832, 2.212, 7.482], [-7.667, 2.188, 7.502], [-3.853, 6.657, 7.844], [-9.558, 3.347, 8.273], [-5.833, -3.295, 8.323], [-1.891, 3.28, 8.315], [-5.74, 3.275, 8.356], [-3.926, 0.012, 8.335], [-7.696, -0.013, 8.393], [-3.894, 6.662, 10.078], [-9.341, 3.524, 10.633], [-6.222, -3.098, 10.685], [-5.479, 2.834, 10.7], [-1.652, 3.114, 10.704], [-4.402, 0.115, 10.695], [-7.645, -0.071, 10.817], [-2.026, 0.702, 10.868], [-7.134, 4.69, 10.843], [-3.635, 4.539, 10.937], [-3.887, -2.367, 10.93], [-2.115, 7.846, 10.944], [-7.764, -4.386, 12.747], [-5.825, 1.188, 12.806], [-3.91, 6.749, 12.816], [-6.789, -1.55, 12.896], [-2.968, 1.775, 12.925], [-0.996, -0.477, 12.935], [-1.988, 4.529, 12.939], [-4.883, -3.782, 12.927], [-7.775, 3.397, 12.933], [-4.946, 3.967, 12.982], [-3.88, -0.978, 12.985], [-8.68, 0.612, 13.043], [-8.052, -2.703, 13.984], [-1.347, 1.219, 14.035], [-2.294, -1.582, 14.042], [-5.205, 5.652, 14.039], [-6.176, -4.919, 14.027], [-5.197, -2.114, 14.054], [-2.317, 6.186, 14.051], [-3.278, 3.433, 14.061], [-4.241, 0.676, 14.066], [-6.178, 2.837, 14.076], [-7.078, 0.072, 14.094], [-9.033, 2.302, 14.104], [-6.481, -3.251, 15.383], [-1.665, 2.863, 15.393], [-7.447, -6.011, 15.406], [-5.505, -0.464, 15.414], [-4.564, 2.311, 15.421], [-3.603, 5.086, 15.408], [-8.389, -1.034, 15.426], [-3.585, -2.683, 15.407], [-2.621, 0.101, 15.414], [-6.493, 4.529, 15.419], [-2.632, 7.855, 15.424], [-7.431, 1.746, 15.426], [-8.723, 0.63, 16.648], [-7.761, -4.35, 16.62], [-1.027, -0.465, 16.636], [-3.916, 6.75, 16.636], [-4.882, 3.978, 16.64], [-1.99, 4.527, 16.631], [-2.948, 1.76, 16.63], [-3.905, -1.022, 16.639], [-4.878, -3.796, 16.627], [-7.764, 3.42, 16.639], [-5.831, 1.199, 16.642], [-6.795, -1.583, 16.63], [-2.31, -1.577, 17.926], [-3.274, 3.42, 17.925], [-4.231, 0.643, 17.929], [-5.194, -2.133, 17.918], [-6.159, -4.908, 17.922], [-5.198, 5.64, 17.925], [-6.158, 2.863, 17.932], [-7.118, 0.085, 17.931], [-8.082, -2.69, 17.92], [-1.348, 1.2, 17.926], [-9.041, 2.307, 17.928], [-2.313, 6.192, 17.927], [-2.632, 7.858, 19.19], [-1.671, 2.865, 19.183], [-2.63, 0.09, 19.186], [-3.593, -2.688, 19.187], [-6.48, 4.53, 19.186], [-3.596, 5.084, 19.188], [-4.554, 2.31, 19.19], [-5.515, -0.469, 19.187], [-6.48, -3.244, 19.182], [-7.44, -6.018, 19.185], [-7.44, 1.751, 19.189], [-8.401, -1.025, 19.186], [-3.911, -1.022, 20.446], [-4.878, 3.974, 20.451], [-5.835, 1.2, 20.45], [-6.799, -1.579, 20.438], [-7.761, -4.355, 20.444], [-4.876, -3.799, 20.446], [-7.76, 3.417, 20.447], [-8.725, 0.641, 20.447], [-1.996, 4.53, 20.451], [-2.953, 1.757, 20.45], [-1.028, -0.468, 20.446], [-3.916, 6.75, 20.448], [-2.311, -1.576, 21.738], [-3.273, 3.421, 21.742], [-4.233, 0.644, 21.74], [-5.197, -2.134, 21.728], [-6.156, -4.911, 21.731], [-5.198, 5.639, 21.739], [-6.153, 2.864, 21.74], [-7.123, 0.088, 21.734], [-8.085, -2.69, 21.734], [-1.35, 1.198, 21.739], [-9.04, 2.31, 21.735], [-2.317, 6.194, 21.736]]}}], "notes_on_the_results": {"notes": ["the search could add or remove atoms at the chemical potentials given, as if from a reservoir, and the interface energy includes what that gained; had the two crystals been their only source, with pure elements left over, the same cells would give 2.25 J/m², or less if those elements reacted in turn"]}, "run_times": ["structure search with the learned potential PET-MAD, 4 runs (139 to 254 atoms): 453 to 865 s each on 16 vCPUs (AMD EPYC, Intel Xeon).", "r²SCAN relaxation in our DFT code, 2 runs (241 to 254 atoms): 316 to 499 s each on 16 vCPUs (AMD EPYC, Intel Xeon).", "r²SCAN single point in our DFT code (254 atoms): 637 s on 60 vCPUs (AMD EPYC).", "r²SCAN single point in our DFT code (241 atoms): 210 s on 60 vCPUs (AMD EPYC)."]}